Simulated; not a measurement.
{"formula": "HfTi3P", "space_group": "Pnma", "property": "magnetic ground state among collinear orders", "method": {"name": "r²SCAN", "program": "dft", "known_error": "On metals with no moment on V to Ni or in an f shell in our tests, it told rightly whether a magnet has a net moment or is an antiferromagnet in 4 of 7, gave moments to 7 of 18 that have no magnetic order, and made weak magnets' moments several times too large. Its competing phases and elements may have used any of our builds. Put on one zero, their energies agreed within 0.13 meV per atom in nine of ten, but about one magnetic run in fifty ended in another state."}, "notes": ["The moments are spins alone, and a site's is that within a sphere whose radius is about 0.4 of its atom's shortest bond.", "A label such as Ti3 counts that element's sites, in the structure's order.", "The values with spin–orbit coupling rest on a further run, with no atom moved and the spins started along c. All the others leave it out.", "r²SCAN can give a metal moments that are too large, or that the real one lacks, and can choose the wrong order."], "caution": "Some of these results are doubtful; see the notes after them.", "values": {"magnetic_order": "antiferromagnetic", "kind_of_order_is_decided_in_this_method": true, "net_moment_μB_per_formula_unit": 0.0, "site_moments_μB": {"Hf": [0.06, -0.06], "Ti3": [0.8, -0.8]}, "with_spin_orbit": {"sizes_of_spin_moments_μB": {"Ti": {"from": 0.0, "to": 0.79}}}, "without_it_on_the_same_k_points": {"sizes_of_spin_moments_μB": {"Ti": {"from": 0.0, "to": 0.79}}}, "list_of_orders": [{"order": "parallel spins (0.4 to 0.8 μB on Ti)", "energy_meV_per_magnetic_atom": 0}, {"order": "spins opposed in none of the Ti2–Ti3 pairs at 2.86 Å, none of the Ti3–Ti3 pairs at 3.43 Å, all of the Ti2–Ti3 pairs at 5.09 Å and none at 6.66 Å (0.4 to 0.7 μB on Ti)", "energy_meV_per_magnetic_atom": 0.8}, {"order": "the ground state's order (spins opposed in all of the Ti3–Ti3 pairs at 3.43 Å)", "energy_meV_per_magnetic_atom": 2.6}]}, "structure": {"cell": {"a": 8.522, "b": 3.43, "c": 11.638}, "sites": [["Hf", "4c", 0.1692, 0.25, 0.0116], ["Ti", "4c", 0.0643, 0.25, 0.4181], ["Ti", "4c", 0.3398, 0.25, 0.2918], ["Ti", "4c", 0.411, 0.25, 0.7252], ["P", "4c", 0.1431, 0.25, 0.6299]], "relaxed_in": "r²SCAN", "starting_structure": "a calculated one from the Alexandria database"}, "ground_state": {"method": "r²SCAN", "program": "dft", "energy_above_hull_meV_per_atom": 70}, "notes_on_the_results": {"notes": ["By their coarse meshes of k-points, the list's energies can be several meV off.", "Spins are opposed in all of the Ti3–Ti3 pairs at 3.43 Å and in none at 4.30 Å. The spins form alternating (011) layers, 3.3 Å apart.", "This is the lowest state found from 55 collinear starts. The list's distances and energies, per magnetic atom, are from rougher runs with fewer k-points, on the structure relaxed from parallel spins. With the two compared states relaxed and with the full k-points, this state lies 5.6 meV per magnetic atom below parallel spins. The list leaves out further states, from +11.6 up. The atoms that count as magnetic here are 1/3 of the Ti.", "By our own fit to the orders' energies, the couplings compete. So a non-collinear order, which this search leaves out, is likely to be lower."]}}